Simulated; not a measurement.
{"formula": "Li3SbSe4", "space_group": "I-42m", "property": "orbital make-up of the electronic states", "method": {"name": "r²SCAN+rVV10, with Löwdin's projections of the states", "program": "our DFT code", "known_error": "In our tests on 61 crystals, our DFT code and VASP agreed within 0.05 eV on a centre and 1 point on a share nine times in ten, but another choice of orbitals often changes a share by 10 to 60% of itself, and typically moves a centre by 0.1 eV, or by 0.3 for an early metal's d and 0.7 for a metal's p."}, "notes": ["Our DFT code projects the states on free atoms' orbitals, made orthogonal by Löwdin's method, and our own script averages over energy, so counts and shares are approximate.", "A shell's centre is the mean energy of the middle 80% of its filled states, over all its element's atoms, and its marks are the means around their 10% and 90% points. Its count includes its share of the bonds, so a formally empty shell has one too.", "Energies are from the valence-band top, and states are counted down to −17 eV. A shell may have gaps between its marks, so its centre is a mean and needn't be a level. Weight in a distant band can pull a mark far out, and the centre too.", "The shares of the highest filled and the lowest empty state are means over any states that are degenerate with them. Those within 0.3 eV can differ, since a flatter band nearby can outweigh that state.", "The rest of the states lies in shells that aren't named, such as most elements' outer s, or in no orbital, as between the atoms. Most metals' empty p shells aren't projected on, so their neighbours' counts and shares take in part of that weight.", "These states are calculated without spin–orbit coupling, which would split Sb 5p and Se 4p.", "The remaining notes are on the crystal's structure and ground state.", "The gap in r²SCAN+rVV10 is typically 20 to 30% too narrow, by our tests.", "With spin–orbit coupling a gap in r²SCAN+rVV10 is usually too narrow, so it needn't be nearer the real one than the gap without."], "values": {"filled_shells": {"Sb 5s": {"electrons_per_atom": 1.4, "centre_eV": -9.85, "lower_mark_eV": -13.3, "upper_mark_eV": -7.7}, "Sb 5p": {"electrons_per_atom": 2.6, "centre_eV": null, "lower_mark_eV": null, "upper_mark_eV": -2.9}, "Se 4p": {"electrons_per_atom": 4.8, "centre_eV": -1.41, "lower_mark_eV": -3.7, "upper_mark_eV": -0.3}}, "shares_within_0.3_eV_of_the_valence_band_top_percent": {"Se 4p": 98, "the rest": 2}, "shares_within_0.3_eV_of_the_conduction_band_bottom_percent": {"Se 4p": 67, "Sb 5s": 25, "the rest": 8}, "shares_of_the_highest_filled_state_percent": {"Se 4p": 98, "the rest": 2}, "shares_of_the_lowest_empty_state_percent": {"Se 4p": 66, "Sb 5s": 26, "the rest": 8}}, "structure": {"cell": {"a": 5.933, "c": 11.286}, "sites": [["Li", "2a", 0, 0, 0], ["Li", "4d", 0, 0.5, 0.25], ["Sb", "2b", 0, 0, 0.5], ["Se", "8i", 0.2417, 0.2417, 0.3713]], "relaxed_in": "r²SCAN+rVV10", "starting_structure": "a calculated one, made by putting other elements into a structure from the Materials Project or the Crystallography Open Database and relaxing it with the learned potential PET-OMat"}, "ground_state": {"method": "r²SCAN+rVV10", "program": "our DFT code", "energy_above_hull_meV_per_atom": 14, "magnetic_order": "none"}, "notes_on_the_results": {"notes": ["Part of Sb 5p lies far down, among the s bands, which pull its lower mark down to −11.9 eV, and can pull its centre too, which comes out at −4.72 eV, so neither is given as a value."]}, "run_times": {"this_property": ["Our DFT code, r²SCAN+rVV10 single point with density of states (8 atoms, 5×5×5 k-mesh, 11×11×11 k-mesh for the density of states): 25 s on 16 vCPUs (Intel Xeon)."]}}